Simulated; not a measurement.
{"formula": "Ti", "space_group": "P6_3/mmc", "property": "the elastic constants, and the bulk, shear and Young's moduli", "method": {"name": "small strains, starting from the crystal as relaxed in PBE+D3", "program": "our DFT code", "run_in": "PBE+D3", "as_run": ["Our DFT code strained the relaxed crystal, in PBE+D3."], "in_general": "The cell is strained slightly along each independent direction, its atoms are relaxed, and the elastic constants are read from the stresses, in the ground state's own method and magnetic order. The moduli are Hill's means for a dense polycrystal at 0 K. They say how a perfect crystal gives at first, and nothing of when it yields or breaks. Our DFT code, VASP or ABINIT gives the forces and stresses, and our own scripts fit the constants to them. Outside our DFT code they also relax the atoms, and they correct VASP's stress for its cutoff."}, "notes": ["Our DFT code strained the relaxed crystal, in PBE+D3."], "values": {"bulk_modulus_in_GPa": 121, "shear_modulus_in_GPa": 50, "Young's_modulus_in_GPa": 131}, "structure": {"cell": {"a": 2.887, "c": 4.572}, "sites": [["Ti", "2c", "1/3", "2/3", 0.25]], "relaxed_in": "PBE+D3", "starting_structure": "a measured one from the Crystallography Open Database"}, "notes_on_the_results": {"notes": ["Elastic constants in GPa (atoms relaxed under strains of about 2%, x along a and y in the plane of a and b): C₁₁ = 189, C₁₂ = 88.7, C₁₃ = 82.3, C₃₃ = 204, C₄₄ = 44.4.", "A polycrystal, by Hill's mean: bulk modulus 121 GPa, shear modulus 49.5 GPa, Young's modulus 131 GPa, Poisson's ratio 0.32."]}, "run_times": {"this_calculation": ["Our DFT code, PBE+D3 relaxation in a fixed cell for the elastic constants, 2 runs (2 atoms, 14,112 k-points, 1 step): 3 s each on 4 vCPUs (AMD EPYC).", "Our DFT code, PBE+D3 relaxation in a fixed cell for the elastic constants, 2 runs (2 atoms, 14,112 k-points): 11 s (2 steps) and 21 s (3 steps) on 16 vCPUs (AMD EPYC).", "Together these used 8.9 vCPU-minutes."]}}